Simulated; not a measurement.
{"material": "amorphous Al₀.₅Si₀.₅O₁.₀₇N₀.₄₆ on GaN", "family": "amorphous insulators on GaN and silicon carbide", "design": {"channel": "GaN", "host": "Al", "guest": "Si", "share": 0.5, "nitrogen": 0.3}, "what": "one periodic stack of amorphous Al₀.₅Si₀.₅O₁.₀₇N₀.₄₆ and GaN(0001), with two interfaces", "formula": "Al26Ga120H18N146O61Si26", "method": "Quenched from the melt with the learned potential PET-MAD, and partly relaxed in r²SCAN with the channel's inner planes held. The barriers use this stack's line-up, HSE06 edges for the channel, and dielectric-dependent PBE0 edges for the vibrating glass. The channel is two mirrored halves, whose backs are capped with hydrogen and face each other across a gap.", "check_against_measurements": {"summary": "Barriers for holes were compared with 18 photoemission values from three groups, mostly of simple oxides on GaN. A change of insulator within one group's values was 0.63 eV off, against 1.03 eV for predicting no change, but among the metal oxides alone it was hardly better than predicting no change. Barriers for electrons failed the same check (1.6 eV off, no better than no change), and oxynitrides, the interface's own dipole and the other properties are unchecked.", "properties": {"barrier for holes": {"bar": "missed, with an error in a change of 0.63 eV, where 0.5 was allowed and predicting no change gives 1.03", "least_change_taken_as_resolved": "0.65 eV"}}, "failed": {"barrier for electrons": "an error in a change of 1.63 eV, against a bar of 0.50 and 1.60 for predicting no change"}}, "known_limit": "Against 12 measured cases on GaN and SiC, ten of this method's conduction edges were within about 0.8 eV, as often high as low. MgO's was about 3 eV too low, and that of an oxide of Al and Ti 1.5 eV too high. So a change in the barrier for electrons between insulators was no better than predicting none.", "caveats": ["By our own rule, a cell is partly crystallised if its cations' strongest Bragg peak is over half a perfect crystal's. Glassy ones have 0.15 to 0.4 of it, and some lie between.", "The hybrid's gaps of these glasses can miss those of real films by about 2 eV either way. Silica's is 9.9 eV against a measured 8.9 (Afanas'ev and Stesmans, 2000), and MgO's barriers on GaN are 2.3 eV for holes and 0.1 for electrons, against a measured 1.2 and 2.8 (Supardan and colleagues, 2019)."], "against_photoemission": "This very pair wasn't compared. In the check's Al₂O₃ on GaN, the insulator's conduction edge over the channel's valence edge is 0.13 eV above the median of 3 series of measurements (whose values span 0.8 eV), and the barrier for holes is within 0.1 eV of the median of 2 series of measurements (whose values span 0.8 eV). In the check's Al₀.₆₄Ti₀.₃₆O₁.₆₈ on GaN, the insulator's conduction edge over the channel's valence edge is 1.55 eV above one group's measured value, and the barrier for holes is 0.66 eV above one group's measured value. In the check's SiO₂ on GaN, the barrier for holes is within 0.1 eV of the median of 2 series of measurements (whose values span 1.2 eV). Nitrogen moves the valence edge, and this design may miss by another amount.", "quench_ps": 13.8, "partly_crystallised": false, "strongest_bragg_peak_of_the_cations": 0.189, "barriers_ev": {"electrons": 3.001, "holes": 0.261}, "r2scan_gap_at_one_k_point_ev": 1.026, "largest_force_left_ev_angstrom": 0.049, "structure_from_learned_potential": {"lattice_angstrom": [[9.567, 5.524, 0.0], [-9.567, 5.524, 0.0], [0.0, 0.0, 47.496]], "sites_fractional": [["Ga", 0.0007, 0.501, 0.5901], ["Ga", 0.1636, 0.8339, 0.588], ["Ga", 0.9973, 0.996, 0.5899], ["Ga", 0.1597, 0.3318, 0.5916], ["Ga", 0.3266, 0.6673, 0.5879], ["Ga", 0.3313, 0.1644, 0.5895], ["Ga", 0.4961, 0.4951, 0.5923], ["Ga", 0.6662, 0.8325, 0.5896], ["Ga", 0.4998, 0.9996, 0.5894], ["Ga", 0.6693, 0.329, 0.5909], ["Ga", 0.8367, 0.6664, 0.592], ["Ga", 0.8322, 0.1655, 0.5907], ["N", 0.1639, 0.6677, 0.5749], ["N", 0.3333, 0.0006, 0.5764], ["N", 0.1662, 0.1673, 0.578], ["N", 0.3326, 0.4995, 0.5789], ["N", 0.4986, 0.8312, 0.5766], ["N", 0.5, 0.3328, 0.5782], ["N", 0.6638, 0.6612, 0.5794], ["N", 0.8318, 0.9985, 0.5763], ["N", 0.6653, 0.1646, 0.5759], ["N", 0.831, 0.4978, 0.5779], ["N", 0.9973, 0.8308, 0.5753], ["N", 0.9963, 0.3326, 0.5767], ["Ga", 0.1658, 0.6666, 0.5348], ["Ga", 0.3335, 0.0, 0.5354], ["Ga", 0.1662, 0.1666, 0.5363], ["Ga", 0.3334, 0.4994, 0.5365], ["Ga", 0.5003, 0.8336, 0.5355], ["Ga", 0.5007, 0.3335, 0.5363], ["Ga", 0.6668, 0.6657, 0.5368], ["Ga", 0.8334, 0.0004, 0.5358], ["Ga", 0.6672, 0.1668, 0.5356], ["Ga", 0.8333, 0.5, 0.5365], ["Ga", 0.9992, 0.8329, 0.5353], ["Ga", 0.9991, 0.3331, 0.536], ["N", 0.0, 0.5, 0.5226], ["N", 0.1667, 0.8333, 0.5226], ["N", 0.0, 0.0, 0.5226], ["N", 0.1667, 0.3333, 0.5226], ["N", 0.3333, 0.6667, 0.5226], ["N", 0.3333, 0.1667, 0.5226], ["N", 0.5, 0.5, 0.5226], ["N", 0.6667, 0.8333, 0.5226], ["N", 0.5, 0.0, 0.5226], ["N", 0.6667, 0.3333, 0.5226], ["N", 0.8333, 0.6667, 0.5226], ["N", 0.8333, 0.1667, 0.5226], ["Ga", 0.0, 0.5, 0.4814], ["Ga", 0.1667, 0.8333, 0.4814], ["Ga", 0.0, 0.0, 0.4814], ["Ga", 0.1667, 0.3333, 0.4814], ["Ga", 0.3333, 0.6667, 0.4814], ["Ga", 0.3333, 0.1667, 0.4814], ["Ga", 0.5, 0.5, 0.4814], ["Ga", 0.6667, 0.8333, 0.4814], ["Ga", 0.5, 0.0, 0.4814], ["Ga", 0.6667, 0.3333, 0.4814], ["Ga", 0.8333, 0.6667, 0.4814], ["Ga", 0.8333, 0.1667, 0.4814], ["N", 0.1667, 0.6667, 0.4679], ["N", 0.3333, 1.0, 0.4679], ["N", 0.1667, 0.1667, 0.4679], ["N", 0.3333, 0.5, 0.4679], ["N", 0.5, 0.8333, 0.4679], ["N", 0.5, 0.3333, 0.4679], ["N", 0.6667, 0.6667, 0.4679], ["N", 0.8333, 1.0, 0.4679], ["N", 0.6667, 0.1667, 0.4679], ["N", 0.8333, 0.5, 0.4679], ["N", 0.0, 0.8333, 0.4679], ["N", 1.0, 0.3333, 0.4679], ["Ga", 0.1667, 0.6667, 0.4267], ["Ga", 0.3333, 1.0, 0.4267], ["Ga", 0.1667, 0.1667, 0.4267], ["Ga", 0.3333, 0.5, 0.4267], ["Ga", 0.5, 0.8333, 0.4267], ["Ga", 0.5, 0.3333, 0.4267], ["Ga", 0.6667, 0.6667, 0.4267], ["Ga", 0.8333, 1.0, 0.4267], ["Ga", 0.6667, 0.1667, 0.4267], ["Ga", 0.8333, 0.5, 0.4267], ["Ga", 0.0, 0.8333, 0.4267], ["Ga", 1.0, 0.3333, 0.4267], ["N", 0.0, 0.5, 0.4132], ["N", 0.1667, 0.8333, 0.4132], ["N", 0.0, 0.0, 0.4132], ["N", 0.1667, 0.3333, 0.4132], ["N", 0.3333, 0.6667, 0.4132], ["N", 0.3333, 0.1667, 0.4132], ["N", 0.5, 0.5, 0.4132], ["N", 0.6667, 0.8333, 0.4132], ["N", 0.5, 0.0, 0.4132], ["N", 0.6667, 0.3333, 0.4132], ["N", 0.8333, 0.6667, 0.4132], ["N", 0.8333, 0.1667, 0.4132], ["Ga", 0.0, 0.5, 0.372], ["Ga", 0.1667, 0.8333, 0.372], ["Ga", 0.0, 0.0, 0.372], ["Ga", 0.1667, 0.3333, 0.372], ["Ga", 0.3333, 0.6667, 0.372], ["Ga", 0.3333, 0.1667, 0.372], ["Ga", 0.5, 0.5, 0.372], ["Ga", 0.6667, 0.8333, 0.372], ["Ga", 0.5, 0.0, 0.372], ["Ga", 0.6667, 0.3333, 0.372], ["Ga", 0.8333, 0.6667, 0.372], ["Ga", 0.8333, 0.1667, 0.372], ["N", 0.1667, 0.6667, 0.3585], ["N", 0.3333, 1.0, 0.3585], ["N", 0.1667, 0.1667, 0.3585], ["N", 0.3333, 0.5, 0.3585], ["N", 0.5, 0.8333, 0.3585], ["N", 0.5, 0.3333, 0.3585], ["N", 0.6667, 0.6667, 0.3585], ["N", 0.8333, 1.0, 0.3585], ["N", 0.6667, 0.1667, 0.3585], ["N", 0.8333, 0.5, 0.3585], ["N", 0.0, 0.8333, 0.3585], ["N", 1.0, 0.3333, 0.3585], ["H", 0.3333, 1.0, 0.3371], ["H", 0.1667, 0.1667, 0.3371], ["H", 0.3333, 0.5, 0.3371], ["H", 0.5, 0.8333, 0.3371], ["H", 0.6667, 0.6667, 0.3371], ["H", 0.6667, 0.1667, 0.3371], ["H", 0.8333, 0.5, 0.3371], ["H", 0.0, 0.8333, 0.3371], ["H", 1.0, 0.3333, 0.3371], ["Ga", 0.0038, 0.505, 0.0001], ["Ga", 0.1713, 0.84, 0.0014], ["Ga", 1.0, 0.0035, 0.0026], ["Ga", 0.1597, 0.3326, 0.997], ["Ga", 0.3355, 0.6758, 0.9988], ["Ga", 0.3386, 0.1813, 0.9985], ["Ga", 0.5014, 0.5121, 0.0002], ["Ga", 0.6668, 0.8401, 0.999], ["Ga", 0.5067, 0.0115, 0.0002], ["Ga", 0.6728, 0.3477, 0.998], ["Ga", 0.8421, 0.6744, 0.0028], ["Ga", 0.8328, 0.1719, 0.9987], ["N", 0.169, 0.672, 0.0133], ["N", 0.3372, 0.0127, 0.0123], ["N", 0.1704, 0.1727, 0.0122], ["N", 0.3284, 0.5018, 0.0117], ["N", 0.5029, 0.8401, 0.0143], ["N", 0.5021, 0.3434, 0.0122], ["N", 0.6718, 0.675, 0.0128], ["N", 0.8327, 0.0046, 0.0138], ["N", 0.6711, 0.1804, 0.0131], ["N", 0.8394, 0.5061, 0.0147], ["N", 0.0074, 0.8409, 0.0156], ["N", 0.9996, 0.3369, 0.013], ["Ga", 0.167, 0.6668, 0.0546], ["Ga", 0.3345, 0.0022, 0.0543], ["Ga", 0.1681, 0.1683, 0.0542], ["Ga", 0.3317, 0.4999, 0.0537], ["Ga", 0.5005, 0.834, 0.0547], ["Ga", 0.5009, 0.3344, 0.0541], ["Ga", 0.6673, 0.6683, 0.0546], ["Ga", 0.8322, 0.0003, 0.0547], ["Ga", 0.6679, 0.1689, 0.0541], ["Ga", 0.834, 0.4996, 0.055], ["Ga", 0.0013, 0.8341, 0.0558], ["Ga", 0.9998, 0.3334, 0.0542], ["N", 0.0, 0.5, 0.0682], ["N", 0.1667, 0.8333, 0.0682], ["N", 0.0, 0.0, 0.0682], ["N", 0.1667, 0.3333, 0.0682], ["N", 0.3333, 0.6667, 0.0682], ["N", 0.3333, 0.1667, 0.0682], ["N", 0.5, 0.5, 0.0682], ["N", 0.6667, 0.8333, 0.0682], ["N", 0.5, 0.0, 0.0682], ["N", 0.6667, 0.3333, 0.0682], ["N", 0.8333, 0.6667, 0.0682], ["N", 0.8333, 0.1667, 0.0682], ["Ga", 0.0, 0.5, 0.1094], ["Ga", 0.1667, 0.8333, 0.1094], ["Ga", 0.0, 0.0, 0.1094], ["Ga", 0.1667, 0.3333, 0.1094], ["Ga", 0.3333, 0.6667, 0.1094], ["Ga", 0.3333, 0.1667, 0.1094], ["Ga", 0.5, 0.5, 0.1094], ["Ga", 0.6667, 0.8333, 0.1094], ["Ga", 0.5, 0.0, 0.1094], ["Ga", 0.6667, 0.3333, 0.1094], ["Ga", 0.8333, 0.6667, 0.1094], ["Ga", 0.8333, 0.1667, 0.1094], ["N", 0.1667, 0.6667, 0.1228], ["N", 0.3333, 1.0, 0.1228], ["N", 0.1667, 0.1667, 0.1228], ["N", 0.3333, 0.5, 0.1228], ["N", 0.5, 0.8333, 0.1228], ["N", 0.5, 0.3333, 0.1228], ["N", 0.6667, 0.6667, 0.1228], ["N", 0.8333, 1.0, 0.1228], ["N", 0.6667, 0.1667, 0.1228], ["N", 0.8333, 0.5, 0.1228], ["N", 0.0, 0.8333, 0.1228], ["N", 1.0, 0.3333, 0.1228], ["Ga", 0.1667, 0.6667, 0.164], ["Ga", 0.3333, 1.0, 0.164], ["Ga", 0.1667, 0.1667, 0.164], ["Ga", 0.3333, 0.5, 0.164], ["Ga", 0.5, 0.8333, 0.164], ["Ga", 0.5, 0.3333, 0.164], ["Ga", 0.6667, 0.6667, 0.164], ["Ga", 0.8333, 1.0, 0.164], ["Ga", 0.6667, 0.1667, 0.164], ["Ga", 0.8333, 0.5, 0.164], ["Ga", 0.0, 0.8333, 0.164], ["Ga", 1.0, 0.3333, 0.164], ["N", 0.0, 0.5, 0.1775], ["N", 0.1667, 0.8333, 0.1775], ["N", 0.0, 0.0, 0.1775], ["N", 0.1667, 0.3333, 0.1775], ["N", 0.3333, 0.6667, 0.1775], ["N", 0.3333, 0.1667, 0.1775], ["N", 0.5, 0.5, 0.1775], ["N", 0.6667, 0.8333, 0.1775], ["N", 0.5, 0.0, 0.1775], ["N", 0.6667, 0.3333, 0.1775], ["N", 0.8333, 0.6667, 0.1775], ["N", 0.8333, 0.1667, 0.1775], ["Ga", 0.0, 0.5, 0.2187], ["Ga", 0.1667, 0.8333, 0.2187], ["Ga", 0.0, 0.0, 0.2187], ["Ga", 0.1667, 0.3333, 0.2187], ["Ga", 0.3333, 0.6667, 0.2187], ["Ga", 0.3333, 0.1667, 0.2187], ["Ga", 0.5, 0.5, 0.2187], ["Ga", 0.6667, 0.8333, 0.2187], ["Ga", 0.5, 0.0, 0.2187], ["Ga", 0.6667, 0.3333, 0.2187], ["Ga", 0.8333, 0.6667, 0.2187], ["Ga", 0.8333, 0.1667, 0.2187], ["N", 0.1667, 0.6667, 0.2322], ["N", 0.3333, 1.0, 0.2322], ["N", 0.1667, 0.1667, 0.2322], ["N", 0.3333, 0.5, 0.2322], ["N", 0.5, 0.8333, 0.2322], ["N", 0.5, 0.3333, 0.2322], ["N", 0.6667, 0.6667, 0.2322], ["N", 0.8333, 1.0, 0.2322], ["N", 0.6667, 0.1667, 0.2322], ["N", 0.8333, 0.5, 0.2322], ["N", 0.0, 0.8333, 0.2322], ["N", 1.0, 0.3333, 0.2322], ["H", 0.3333, 1.0, 0.2537], ["H", 0.1667, 0.1667, 0.2537], ["H", 0.3333, 0.5, 0.2537], ["H", 0.5, 0.8333, 0.2537], ["H", 0.6667, 0.6667, 0.2537], ["H", 0.6667, 0.1667, 0.2537], ["H", 0.8333, 0.5, 0.2537], ["H", 0.0, 0.8333, 0.2537], ["H", 1.0, 0.3333, 0.2537], ["N", 0.4845, 0.8192, 0.8699], ["Si", 0.3147, 0.1754, 0.8006], ["N", 0.241, 0.5096, 0.8215], ["O", 0.9913, 0.3377, 0.9165], ["O", 0.103, 0.2814, 0.9602], ["O", 0.9971, 0.3004, 0.677], ["O", 0.5934, 0.5212, 0.9095], ["Al", 0.948, 0.9367, 0.6985], ["O", 0.2394, 0.0193, 0.8133], ["O", 0.1677, 0.6134, 0.7701], ["Si", 0.4819, 0.6777, 0.9462], ["Si", 0.653, 0.0104, 0.948], ["Al", 0.0592, 0.6416, 0.8594], ["O", 0.1468, 0.7119, 0.8252], ["O", 0.0071, 0.4628, 0.8542], ["N", 0.7972, 0.1324, 0.6294], ["Al", 0.1309, 0.8656, 0.8286], ["Si", 0.6586, 0.1432, 0.641], ["O", 0.0614, 0.0547, 0.8667], ["N", 0.303, 0.2824, 0.8264], ["Si", 0.6278, 0.6472, 0.8006], ["Al", 0.8411, 0.1591, 0.6869], ["Al", 0.2574, 0.9553, 0.8907], ["Si", 0.1629, 0.6215, 0.7367], ["O", 0.8744, 0.6856, 0.63], ["O", 0.8647, 0.0149, 0.6776], ["O", 0.9454, 0.0811, 0.9205], ["Si", 0.1626, 0.6829, 0.6411], ["N", 0.8658, 0.5944, 0.8592], ["Al", 0.5488, 0.4172, 0.9424], ["O", 0.3625, 0.1593, 0.6309], ["O", 0.7101, 0.7092, 0.7725], ["O", 0.6601, 0.1166, 0.6759], ["N", 0.1628, 0.8443, 0.6291], ["N", 0.4969, 0.997, 0.6308], ["O", 0.9641, 0.015, 0.7624], ["Si", 0.3669, 0.6383, 0.6908], ["Al", 0.1626, 0.8374, 0.6955], ["Si", 0.7289, 0.4489, 0.8426], ["N", 0.4262, 0.629, 0.9115], ["Al", 0.3328, 0.9924, 0.6443], ["Si", 0.9998, 0.8361, 0.6406], ["Al", 0.0213, 0.9953, 0.9013], ["O", 0.9835, 0.5012, 0.9599], ["O", 0.6537, 0.9986, 0.9138], ["O", 0.6814, 0.2095, 0.763], ["Si", 0.5064, 0.2194, 0.8791], ["Al", 0.4933, 0.9662, 0.6939], ["N", 0.6524, 0.842, 0.9556], ["Al", 0.0002, 0.3113, 0.74], ["Al", 0.0245, 0.5061, 0.9172], ["O", 0.4799, 0.4352, 0.634], ["Al", 0.5863, 0.904, 0.7997], ["N", 0.9049, 0.8238, 0.9174], ["N", 0.6918, 0.4198, 0.961], ["N", 0.7241, 0.982, 0.769], ["O", 0.4697, 0.5239, 0.7988], ["O", 0.3382, 0.9777, 0.6818], ["Al", 0.7043, 0.1625, 0.8446], ["Si", 0.1099, 0.418, 0.8424], ["Al", 0.4921, 0.8287, 0.642], ["O", 0.3389, 0.1189, 0.8695], ["N", 0.5754, 0.1189, 0.8732], ["O", 0.5539, 0.9962, 0.7275], ["O", 0.9239, 0.064, 0.814], ["N", 0.6476, 0.2903, 0.6312], ["Si", 0.442, 0.496, 0.8928], ["O", 0.1764, 0.6209, 0.8922], ["Al", 0.037, 0.8532, 0.9465], ["N", 0.7406, 0.3268, 0.8252], ["O", 0.8292, 0.1718, 0.724], ["O", 0.4155, 0.796, 0.795], ["Si", 0.4164, 0.4171, 0.6719], ["N", 0.8926, 0.5619, 0.9154], ["Al", 0.3492, 0.8634, 0.948], ["O", 0.5908, 0.3709, 0.8637], ["O", 0.0914, 0.278, 0.8552], ["Si", 0.5103, 0.3026, 0.6424], ["Si", 0.1209, 0.1179, 0.7452], ["Al", 0.2498, 0.6662, 0.8017], ["O", 0.0227, 0.8571, 0.6756], ["O", 0.2413, 0.5348, 0.6683], ["O", 0.1071, 0.0164, 0.7188], ["O", 0.9037, 0.6881, 0.9653], ["O", 0.9569, 0.8225, 0.8236], ["O", 0.507, 0.5501, 0.96], ["Si", 0.367, 0.4582, 0.8264], ["Si", 0.8338, 0.7168, 0.8435], ["O", 0.1368, 0.3382, 0.6285], ["Si", 0.6892, 0.0905, 0.746], ["O", 0.0421, 0.5444, 0.627], ["O", 0.3192, 0.7133, 0.6265], ["O", 0.3053, 0.631, 0.7217], ["O", 0.7087, 0.5829, 0.8213], ["Al", 0.7868, 0.8598, 0.7526], ["N", 0.4501, 0.5415, 0.858], ["N", 0.367, 0.8818, 0.9077], ["O", 0.1123, 0.247, 0.732], ["O", 0.9757, 0.9548, 0.9653], ["O", 0.1347, 0.8327, 0.8674], ["N", 0.3119, 0.3208, 0.8975], ["O", 0.798, 0.0941, 0.8597], ["O", 0.1566, 0.76, 0.727], ["O", 0.475, 0.2282, 0.7937], ["O", 0.619, 0.0644, 0.8137], ["Al", 0.235, 0.2151, 0.8624], ["O", 0.4669, 0.5613, 0.6876], ["O", 0.3718, 0.2662, 0.9547], ["O", 0.6509, 0.839, 0.6293], ["O", 0.8093, 0.8315, 0.7189], ["O", 0.4971, 0.3277, 0.676], ["O", 0.1495, 0.7039, 0.6734], ["O", 0.4834, 0.2357, 0.9133], ["O", 0.6304, 0.7788, 0.8189], ["Al", 0.8014, 0.653, 0.897], ["Si", 0.1443, 0.3678, 0.6616], ["Si", 0.8558, 0.5336, 0.95], ["N", 0.8158, 0.1373, 0.959], ["Al", 0.9471, 0.1022, 0.8491], ["Al", 0.5846, 0.7365, 0.8569], ["Si", 0.8969, 0.0928, 0.783], ["O", 0.9565, 0.2523, 0.7751], ["N", 0.7499, 0.7513, 0.8685], ["Al", 0.6232, 0.2162, 0.7963], ["Si", 0.9694, 0.2213, 0.9393], ["O", 0.0345, 0.4701, 0.7274], ["N", 0.971, 0.9639, 0.6284], ["Si", 0.3527, 0.7201, 0.8943], ["Si", 0.5377, 0.9695, 0.8896], ["O", 0.2367, 0.1639, 0.7696], ["N", 0.19, 0.0314, 0.918], ["O", 0.1872, 0.8494, 0.9608], ["N", 0.4635, 0.8028, 0.6787], ["Al", 0.8371, 0.9147, 0.9406], ["N", 0.5123, 0.0113, 0.9609], ["Al", 0.8266, 0.9865, 0.641], ["O", 0.2517, 0.3123, 0.6727], ["N", 0.3533, 0.7023, 0.9595], ["Si", 0.319, 0.2051, 0.922]]}, "structure_after_r2scan": {"lattice_angstrom": [[9.567, 5.524, 0.0], [-9.567, 5.524, 0.0], [0.0, 0.0, 47.496]], "sites_fractional": [["Ga", 0.0023, 0.5004, 0.5905], ["Ga", 0.1649, 0.8335, 0.5886], ["Ga", 0.9984, 0.9949, 0.5907], ["Ga", 0.1609, 0.331, 0.592], ["Ga", 0.3282, 0.6669, 0.5882], ["Ga", 0.3328, 0.1637, 0.59], ["Ga", 0.4974, 0.4941, 0.5925], ["Ga", 0.6677, 0.832, 0.59], ["Ga", 0.5011, 0.9991, 0.5901], ["Ga", 0.6707, 0.3278, 0.5915], ["Ga", 0.8384, 0.666, 0.5925], ["Ga", 0.8333, 0.1641, 0.5912], ["N", 0.1655, 0.6677, 0.5751], ["N", 0.3347, 0.0001, 0.5767], ["N", 0.1677, 0.1665, 0.5783], ["N", 0.3337, 0.4989, 0.5791], ["N", 0.5002, 0.8313, 0.5768], ["N", 0.5014, 0.3318, 0.5784], ["N", 0.6655, 0.6609, 0.5796], ["N", 0.8334, 0.9976, 0.5764], ["N", 0.6664, 0.1638, 0.5762], ["N", 0.8323, 0.4972, 0.5782], ["N", 0.9988, 0.8302, 0.5756], ["N", 0.9977, 0.3321, 0.5769], ["Ga", 0.1659, 0.6667, 0.535], ["Ga", 0.3337, 1.0, 0.5357], ["Ga", 0.1663, 0.1665, 0.5366], ["Ga", 0.3334, 0.4993, 0.5366], ["Ga", 0.5006, 0.8338, 0.5358], ["Ga", 0.5008, 0.3333, 0.5365], ["Ga", 0.6671, 0.6657, 0.537], ["Ga", 0.8337, 0.0003, 0.536], ["Ga", 0.6672, 0.1666, 0.5359], ["Ga", 0.8334, 0.4999, 0.5367], ["Ga", 0.9994, 0.8329, 0.5355], ["Ga", 0.9992, 0.333, 0.5363], ["N", 0.0, 0.5, 0.5226], ["N", 0.1667, 0.8333, 0.5226], ["N", 0.0, 0.0, 0.5226], ["N", 0.1667, 0.3333, 0.5226], ["N", 0.3333, 0.6667, 0.5226], ["N", 0.3333, 0.1667, 0.5226], ["N", 0.5, 0.5, 0.5226], ["N", 0.6667, 0.8333, 0.5226], ["N", 0.5, 0.0, 0.5226], ["N", 0.6667, 0.3333, 0.5226], ["N", 0.8333, 0.6667, 0.5226], ["N", 0.8333, 0.1667, 0.5226], ["Ga", 0.0, 0.5, 0.4814], ["Ga", 0.1667, 0.8333, 0.4814], ["Ga", 0.0, 0.0, 0.4814], ["Ga", 0.1667, 0.3333, 0.4814], ["Ga", 0.3333, 0.6667, 0.4814], ["Ga", 0.3333, 0.1667, 0.4814], ["Ga", 0.5, 0.5, 0.4814], ["Ga", 0.6667, 0.8333, 0.4814], ["Ga", 0.5, 0.0, 0.4814], ["Ga", 0.6667, 0.3333, 0.4814], ["Ga", 0.8333, 0.6667, 0.4814], ["Ga", 0.8333, 0.1667, 0.4814], ["N", 0.1667, 0.6667, 0.4679], ["N", 0.3333, 1.0, 0.4679], ["N", 0.1667, 0.1667, 0.4679], ["N", 0.3333, 0.5, 0.4679], ["N", 0.5, 0.8333, 0.4679], ["N", 0.5, 0.3333, 0.4679], ["N", 0.6667, 0.6667, 0.4679], ["N", 0.8333, 1.0, 0.4679], ["N", 0.6667, 0.1667, 0.4679], ["N", 0.8333, 0.5, 0.4679], ["N", 0.0, 0.8333, 0.4679], ["N", 1.0, 0.3333, 0.4679], ["Ga", 0.1667, 0.6667, 0.4267], ["Ga", 0.3333, 1.0, 0.4267], ["Ga", 0.1667, 0.1667, 0.4267], ["Ga", 0.3333, 0.5, 0.4267], ["Ga", 0.5, 0.8333, 0.4267], ["Ga", 0.5, 0.3333, 0.4267], ["Ga", 0.6667, 0.6667, 0.4267], ["Ga", 0.8333, 1.0, 0.4267], ["Ga", 0.6667, 0.1667, 0.4267], ["Ga", 0.8333, 0.5, 0.4267], ["Ga", 0.0, 0.8333, 0.4267], ["Ga", 1.0, 0.3333, 0.4267], ["N", 0.0, 0.5, 0.4132], ["N", 0.1667, 0.8333, 0.4132], ["N", 0.0, 0.0, 0.4132], ["N", 0.1667, 0.3333, 0.4132], ["N", 0.3333, 0.6667, 0.4132], ["N", 0.3333, 0.1667, 0.4132], ["N", 0.5, 0.5, 0.4132], ["N", 0.6667, 0.8333, 0.4132], ["N", 0.5, 0.0, 0.4132], ["N", 0.6667, 0.3333, 0.4132], ["N", 0.8333, 0.6667, 0.4132], ["N", 0.8333, 0.1667, 0.4132], ["Ga", 0.0, 0.5, 0.372], ["Ga", 0.1667, 0.8333, 0.372], ["Ga", 0.0, 0.0, 0.372], ["Ga", 0.1667, 0.3333, 0.372], ["Ga", 0.3333, 0.6667, 0.372], ["Ga", 0.3333, 0.1667, 0.372], ["Ga", 0.5, 0.5, 0.372], ["Ga", 0.6667, 0.8333, 0.372], ["Ga", 0.5, 0.0, 0.372], ["Ga", 0.6667, 0.3333, 0.372], ["Ga", 0.8333, 0.6667, 0.372], ["Ga", 0.8333, 0.1667, 0.372], ["N", 0.1667, 0.6667, 0.3585], ["N", 0.3333, 1.0, 0.3585], ["N", 0.1667, 0.1667, 0.3585], ["N", 0.3333, 0.5, 0.3585], ["N", 0.5, 0.8333, 0.3585], ["N", 0.5, 0.3333, 0.3585], ["N", 0.6667, 0.6667, 0.3585], ["N", 0.8333, 1.0, 0.3585], ["N", 0.6667, 0.1667, 0.3585], ["N", 0.8333, 0.5, 0.3585], ["N", 0.0, 0.8333, 0.3585], ["N", 1.0, 0.3333, 0.3585], ["H", 0.3333, 1.0, 0.3371], ["H", 0.1667, 0.1667, 0.3371], ["H", 0.3333, 0.5, 0.3371], ["H", 0.5, 0.8333, 0.3371], ["H", 0.6667, 0.6667, 0.3371], ["H", 0.6667, 0.1667, 0.3371], ["H", 0.8333, 0.5, 0.3371], ["H", 0.0, 0.8333, 0.3371], ["H", 1.0, 0.3333, 0.3371], ["Ga", 0.0013, 0.5007, 0.0002], ["Ga", 0.169, 0.8359, 0.0017], ["Ga", 0.9976, 0.9991, 0.0026], ["Ga", 0.1568, 0.3273, 0.9974], ["Ga", 0.3335, 0.6709, 0.9994], ["Ga", 0.3361, 0.1772, 0.9979], ["Ga", 0.4991, 0.5065, 0.0002], ["Ga", 0.6645, 0.8355, 0.9992], ["Ga", 0.504, 0.0068, 0.0004], ["Ga", 0.6698, 0.3432, 0.9986], ["Ga", 0.8402, 0.67, 0.0029], ["Ga", 0.8301, 0.1675, 0.9988], ["N", 0.1668, 0.6679, 0.0136], ["N", 0.3351, 0.009, 0.0125], ["N", 0.1681, 0.1681, 0.0125], ["N", 0.3265, 0.4971, 0.0121], ["N", 0.5014, 0.8361, 0.0146], ["N", 0.4994, 0.339, 0.0126], ["N", 0.6697, 0.6705, 0.0129], ["N", 0.8306, 0.0007, 0.0139], ["N", 0.6686, 0.1758, 0.0133], ["N", 0.8373, 0.5021, 0.015], ["N", 0.0053, 0.8365, 0.0158], ["N", 0.9973, 0.3329, 0.0131], ["Ga", 0.1666, 0.6662, 0.0546], ["Ga", 0.3342, 0.0021, 0.0542], ["Ga", 0.1679, 0.1677, 0.0541], ["Ga", 0.3314, 0.4992, 0.0537], ["Ga", 0.5004, 0.8336, 0.0548], ["Ga", 0.5001, 0.3337, 0.0541], ["Ga", 0.667, 0.6678, 0.0545], ["Ga", 0.8319, 1.0, 0.0546], ["Ga", 0.6675, 0.1684, 0.0541], ["Ga", 0.8338, 0.4993, 0.0551], ["Ga", 0.001, 0.8336, 0.0558], ["Ga", 0.9994, 0.3329, 0.0541], ["N", 0.0, 0.5, 0.0682], ["N", 0.1667, 0.8333, 0.0682], ["N", 0.0, 0.0, 0.0682], ["N", 0.1667, 0.3333, 0.0682], ["N", 0.3333, 0.6667, 0.0682], ["N", 0.3333, 0.1667, 0.0682], ["N", 0.5, 0.5, 0.0682], ["N", 0.6667, 0.8333, 0.0682], ["N", 0.5, 0.0, 0.0682], ["N", 0.6667, 0.3333, 0.0682], ["N", 0.8333, 0.6667, 0.0682], ["N", 0.8333, 0.1667, 0.0682], ["Ga", 0.0, 0.5, 0.1094], ["Ga", 0.1667, 0.8333, 0.1094], ["Ga", 0.0, 0.0, 0.1094], ["Ga", 0.1667, 0.3333, 0.1094], ["Ga", 0.3333, 0.6667, 0.1094], ["Ga", 0.3333, 0.1667, 0.1094], ["Ga", 0.5, 0.5, 0.1094], ["Ga", 0.6667, 0.8333, 0.1094], ["Ga", 0.5, 0.0, 0.1094], ["Ga", 0.6667, 0.3333, 0.1094], ["Ga", 0.8333, 0.6667, 0.1094], ["Ga", 0.8333, 0.1667, 0.1094], ["N", 0.1667, 0.6667, 0.1228], ["N", 0.3333, 1.0, 0.1228], ["N", 0.1667, 0.1667, 0.1228], ["N", 0.3333, 0.5, 0.1228], ["N", 0.5, 0.8333, 0.1228], ["N", 0.5, 0.3333, 0.1228], ["N", 0.6667, 0.6667, 0.1228], ["N", 0.8333, 1.0, 0.1228], ["N", 0.6667, 0.1667, 0.1228], ["N", 0.8333, 0.5, 0.1228], ["N", 0.0, 0.8333, 0.1228], ["N", 1.0, 0.3333, 0.1228], ["Ga", 0.1667, 0.6667, 0.164], ["Ga", 0.3333, 1.0, 0.164], ["Ga", 0.1667, 0.1667, 0.164], ["Ga", 0.3333, 0.5, 0.164], ["Ga", 0.5, 0.8333, 0.164], ["Ga", 0.5, 0.3333, 0.164], ["Ga", 0.6667, 0.6667, 0.164], ["Ga", 0.8333, 1.0, 0.164], ["Ga", 0.6667, 0.1667, 0.164], ["Ga", 0.8333, 0.5, 0.164], ["Ga", 0.0, 0.8333, 0.164], ["Ga", 1.0, 0.3333, 0.164], ["N", 0.0, 0.5, 0.1775], ["N", 0.1667, 0.8333, 0.1775], ["N", 0.0, 0.0, 0.1775], ["N", 0.1667, 0.3333, 0.1775], ["N", 0.3333, 0.6667, 0.1775], ["N", 0.3333, 0.1667, 0.1775], ["N", 0.5, 0.5, 0.1775], ["N", 0.6667, 0.8333, 0.1775], ["N", 0.5, 0.0, 0.1775], ["N", 0.6667, 0.3333, 0.1775], ["N", 0.8333, 0.6667, 0.1775], ["N", 0.8333, 0.1667, 0.1775], ["Ga", 0.0, 0.5, 0.2187], ["Ga", 0.1667, 0.8333, 0.2187], ["Ga", 0.0, 0.0, 0.2187], ["Ga", 0.1667, 0.3333, 0.2187], ["Ga", 0.3333, 0.6667, 0.2187], ["Ga", 0.3333, 0.1667, 0.2187], ["Ga", 0.5, 0.5, 0.2187], ["Ga", 0.6667, 0.8333, 0.2187], ["Ga", 0.5, 0.0, 0.2187], ["Ga", 0.6667, 0.3333, 0.2187], ["Ga", 0.8333, 0.6667, 0.2187], ["Ga", 0.8333, 0.1667, 0.2187], ["N", 0.1667, 0.6667, 0.2322], ["N", 0.3333, 1.0, 0.2322], ["N", 0.1667, 0.1667, 0.2322], ["N", 0.3333, 0.5, 0.2322], ["N", 0.5, 0.8333, 0.2322], ["N", 0.5, 0.3333, 0.2322], ["N", 0.6667, 0.6667, 0.2322], ["N", 0.8333, 1.0, 0.2322], ["N", 0.6667, 0.1667, 0.2322], ["N", 0.8333, 0.5, 0.2322], ["N", 0.0, 0.8333, 0.2322], ["N", 1.0, 0.3333, 0.2322], ["H", 0.3333, 1.0, 0.2537], ["H", 0.1667, 0.1667, 0.2537], ["H", 0.3333, 0.5, 0.2537], ["H", 0.5, 0.8333, 0.2537], ["H", 0.6667, 0.6667, 0.2537], ["H", 0.6667, 0.1667, 0.2537], ["H", 0.8333, 0.5, 0.2537], ["H", 0.0, 0.8333, 0.2537], ["H", 1.0, 0.3333, 0.2537], ["N", 0.4781, 0.8084, 0.8706], ["Si", 0.3123, 0.1668, 0.8022], ["N", 0.2351, 0.5013, 0.8225], ["O", 0.9885, 0.3269, 0.9171], ["O", 0.0954, 0.2671, 0.9612], ["O", 0.9974, 0.2949, 0.6774], ["O", 0.5872, 0.5116, 0.91], ["Al", 0.9478, 0.9314, 0.6999], ["O", 0.2353, 0.0102, 0.8148], ["O", 0.1688, 0.6074, 0.7707], ["Si", 0.4757, 0.6665, 0.9466], ["Si", 0.6476, 0.0001, 0.9484], ["Al", 0.0517, 0.6323, 0.8598], ["O", 0.1402, 0.7019, 0.8258], ["O", 0.0018, 0.4533, 0.856], ["N", 0.7985, 0.1293, 0.6298], ["Al", 0.1241, 0.8554, 0.8292], ["Si", 0.6616, 0.1414, 0.6418], ["O", 0.0564, 0.0466, 0.8679], ["N", 0.2978, 0.2731, 0.8276], ["Si", 0.622, 0.6366, 0.8013], ["Al", 0.8433, 0.155, 0.6887], ["Al", 0.2514, 0.9446, 0.8912], ["Si", 0.161, 0.6143, 0.7374], ["O", 0.877, 0.6838, 0.6304], ["O", 0.865, 0.0103, 0.6787], ["O", 0.9387, 0.0682, 0.9216], ["Si", 0.165, 0.6806, 0.6415], ["N", 0.859, 0.5851, 0.8601], ["Al", 0.5439, 0.4021, 0.9417], ["O", 0.3646, 0.1567, 0.6313], ["O", 0.7068, 0.699, 0.7734], ["O", 0.6627, 0.1122, 0.6766], ["N", 0.1645, 0.8425, 0.6297], ["N", 0.4987, 0.9952, 0.6315], ["O", 0.9633, 0.0079, 0.7642], ["Si", 0.367, 0.634, 0.6912], ["Al", 0.1626, 0.832, 0.6964], ["Si", 0.7229, 0.4396, 0.8434], ["N", 0.4193, 0.6186, 0.9122], ["Al", 0.3345, 0.9901, 0.6454], ["Si", 0.0015, 0.8339, 0.6414], ["Al", 0.014, 0.9826, 0.9019], ["O", 0.9774, 0.4897, 0.9605], ["O", 0.6446, 0.9825, 0.9144], ["O", 0.678, 0.1991, 0.7645], ["Si", 0.5017, 0.2109, 0.8803], ["Al", 0.4949, 0.9611, 0.6948], ["N", 0.6473, 0.832, 0.9564], ["Al", 0.9999, 0.3052, 0.7423], ["Al", 0.0173, 0.4933, 0.9167], ["O", 0.4815, 0.4329, 0.6344], ["Al", 0.5831, 0.8949, 0.8012], ["N", 0.8992, 0.8115, 0.9181], ["N", 0.6868, 0.4103, 0.9614], ["N", 0.7219, 0.9729, 0.7703], ["O", 0.4636, 0.5143, 0.7997], ["O", 0.3397, 0.9735, 0.6828], ["Al", 0.7016, 0.1556, 0.8464], ["Si", 0.1041, 0.4099, 0.8434], ["Al", 0.4943, 0.8265, 0.6426], ["O", 0.3342, 0.1103, 0.871], ["N", 0.5711, 0.1109, 0.8749], ["O", 0.5549, 0.9892, 0.7282], ["O", 0.9146, 0.0524, 0.8158], ["N", 0.6495, 0.2882, 0.6318], ["Si", 0.435, 0.486, 0.8936], ["O", 0.1703, 0.6112, 0.8932], ["Al", 0.032, 0.8419, 0.9467], ["N", 0.737, 0.3178, 0.8267], ["O", 0.8295, 0.1655, 0.7257], ["O", 0.4117, 0.79, 0.7972], ["Si", 0.4161, 0.4122, 0.6725], ["N", 0.8861, 0.5489, 0.9157], ["Al", 0.3437, 0.8525, 0.9484], ["O", 0.5857, 0.3621, 0.8648], ["O", 0.0875, 0.2705, 0.8562], ["Si", 0.5119, 0.3004, 0.6429], ["Si", 0.1196, 0.1109, 0.747], ["Al", 0.246, 0.6587, 0.8029], ["O", 0.0229, 0.8526, 0.6765], ["O", 0.2424, 0.5306, 0.6683], ["O", 0.1055, 0.0098, 0.7203], ["O", 0.9006, 0.6774, 0.9657], ["O", 0.9505, 0.8125, 0.8244], ["O", 0.4996, 0.5384, 0.9604], ["Si", 0.3605, 0.4488, 0.8273], ["Si", 0.8269, 0.7076, 0.8442], ["O", 0.1359, 0.333, 0.6289], ["Si", 0.6883, 0.082, 0.7475], ["O", 0.0448, 0.5424, 0.6273], ["O", 0.3218, 0.7121, 0.6268], ["O", 0.3038, 0.6266, 0.7218], ["O", 0.7019, 0.5725, 0.8223], ["Al", 0.7861, 0.8514, 0.7541], ["N", 0.4435, 0.5313, 0.8589], ["N", 0.36, 0.871, 0.9083], ["O", 0.1108, 0.2403, 0.7339], ["O", 0.9683, 0.9413, 0.966], ["O", 0.1275, 0.8227, 0.8681], ["N", 0.305, 0.3104, 0.8989], ["O", 0.796, 0.0901, 0.8622], ["O", 0.1513, 0.7512, 0.7276], ["O", 0.4728, 0.2184, 0.7958], ["O", 0.6185, 0.0555, 0.8155], ["Al", 0.2295, 0.2066, 0.8634], ["O", 0.4654, 0.555, 0.6887], ["O", 0.3642, 0.2516, 0.956], ["O", 0.6527, 0.8376, 0.6296], ["O", 0.8088, 0.8272, 0.7202], ["O", 0.4967, 0.323, 0.6764], ["O", 0.1528, 0.7016, 0.6738], ["O", 0.4786, 0.2302, 0.9147], ["O", 0.6262, 0.7689, 0.8196], ["Al", 0.796, 0.6425, 0.8973], ["Si", 0.1445, 0.363, 0.662], ["Si", 0.8508, 0.5226, 0.9502], ["N", 0.8093, 0.1295, 0.9593], ["Al", 0.9421, 0.095, 0.8507], ["Al", 0.5789, 0.726, 0.8577], ["Si", 0.8934, 0.0841, 0.7847], ["O", 0.9543, 0.2442, 0.7771], ["N", 0.7446, 0.7431, 0.8694], ["Al", 0.621, 0.2065, 0.798], ["Si", 0.9634, 0.2095, 0.9398], ["O", 0.0334, 0.4617, 0.7284], ["N", 0.9726, 0.9617, 0.6292], ["Si", 0.3464, 0.7096, 0.8948], ["Si", 0.531, 0.9584, 0.8901], ["O", 0.2366, 0.1566, 0.771], ["N", 0.1834, 0.0192, 0.919], ["O", 0.1832, 0.8409, 0.9614], ["N", 0.4659, 0.7987, 0.6792], ["Al", 0.8304, 0.9003, 0.9411], ["N", 0.5069, 0.0006, 0.9613], ["Al", 0.8287, 0.9848, 0.642], ["O", 0.2514, 0.3067, 0.673], ["N", 0.3485, 0.6927, 0.9602], ["Si", 0.3101, 0.1929, 0.9229]]}, "definitions": "The barrier for holes is the channel's valence edge less the insulator's, and that for electrons is the insulator's conduction edge less the channel's. By our own rule, the glass's valence edge passes over one filled level for every 20 anions, which in oxides usually puts it 0.2 to 0.7 eV under the highest, and with nitrogen can put it further. Its conduction edge passes over up to as many empty levels that are spread over fewer than ten atoms.", "run_times": ["r²SCAN and HSE06 on the channel's crystal (4 atoms): 11 s on 16 vCPUs (Intel Xeon).", "melt, quench and vibrations of the glass with PET-MAD, 6 runs (126 atoms): 1,967 to 2,327 s each on 4 vCPUs (Intel Xeon).", "r²SCAN relaxation of the glass in the DFT code, 6 runs (126 atoms): 115 to 253 s each on 16 vCPUs (AMD EPYC, Intel Xeon).", "levels of the glass in the DFT code, once with HSE06 and twice with dielectric-dependent PBE0, 6 runs (126 atoms): 173 to 290 s each on 16 vCPUs (AMD EPYC, Intel Xeon).", "melt and quench of the insulator on the channel with PET-MAD, 10 runs (307 atoms): 826 to 2,222 s each on 16 vCPUs (AMD EPYC, Intel Xeon).", "r²SCAN relaxation of the stack in the DFT code, 10 runs (397 atoms): 378 to 1,148 s each on 16 vCPUs (Intel Xeon)."]}